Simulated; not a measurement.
{"formula": "La2RhIn", "space_group": "Cmcm", "property": "Bader charges", "method": {"name": "r²SCAN, with Bader's analysis of the density", "program": "our DFT code", "known_error": "In our tests on over 100 crystals, our DFT code's and VASP's mean charges of an element differed by 0.01 e in the median, and by about 0.3 e at most, in perchlorates, where our DFT code's match a calculation with all the electrons."}, "notes": ["A Bader charge is not an oxidation state: in a salt it's usually smaller, and in an alloy it also counts how the atoms share the space.", "Our own script averages the atoms' charges, and gives any maximum of the density on a bond between two like atoms of a non-metal or metalloid to those atoms.", "Electrons between the atoms, as in an electride, count as an atom's unless the density has a maximum there."], "caution": "The crystal's structure or ground state is in some doubt; see the notes after the results.", "structure": {"cell": {"a": 4.045, "b": 15.481, "c": 7.38}, "sites": [["La", "8f", 0, 0.1423, 0.0016], ["Rh", "4c", 0, 0.3148, 0.25], ["In", "4c", 0, 0.4976, 0.25]], "relaxed_in": "r²SCAN", "starting_structure": "a calculated one from the Alexandria database"}, "values": {"mean_charges_e": {"La": 1.26, "Rh": -1.68, "In": -0.84}, "mean_basin_volumes_Å3": {"La": 25.4, "Rh": 29.9, "In": 34.9}}, "ground_state": {"method": "r²SCAN", "program": "our DFT code", "energy_above_hull_meV_per_atom": 31, "magnetic_order": "none"}, "notes_on_the_results": {"notes": ["The remaining notes are on the crystal's structure and ground state.", "Another structure of this formula, one built by analogy with a form of La₂RhTl, in space group Pnma, lies 26 meV per atom below the crystal."]}, "run_times": {"this_property": ["Our DFT code, r²SCAN single point with Bader charges (8 atoms, 400 k-points): 42 s on 4 vCPUs (Intel Xeon)."]}}